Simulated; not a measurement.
{"formula": "Rb2HgMnCl6", "space_group": "Fm-3m", "property": "band gap", "method": {"name": "HSE06, without phonons or spin–orbit coupling, but for the values that name the coupling", "program": "dft", "known_error": "We have no test on such magnets, and in our tests on 44 magnetic insulators of 3d metals HSE06 missed the measured gap by 0.7 eV on average."}, "notes": ["Whether the gap is direct is judged in the zone of the magnetic cell, which is twice as large as the crystal's primitive cell and folds its bands.", "That is with the moments along c, and is only an estimate, since a magnet's band edges may be other states in the two methods.", "The remaining notes are on the crystal's structure and ground state.", "r²SCAN+U+rVV10 can choose the wrong magnetic order, or give one to a crystal that really has none."], "values": {"band_gap_eV": 1.74, "gap_type": "direct", "least_direct_gap_eV": 1.74, "band_gap_with_spin_orbit_eV": 1.72, "sizes_of_the_largest_moments_within_atomic_spheres_μB": {"Mn": 4.44}}, "structure": {"cell": {"a": 10.274}, "sites": [["Rb", "8c", 0.25, 0.25, 0.25], ["Hg", "4a", 0, 0, 0], ["Mn", "4b", 0.5, 0.5, 0.5], ["Cl", "24e", 0.2565, 0, 0]], "relaxed_in": "r²SCAN+U+rVV10 (U = 1.7 eV on Mn)", "starting_structure": "a calculated one from the Alexandria database"}, "ground_state": {"method": "r²SCAN+U+rVV10", "program": "dft", "energy_above_hull_meV_per_atom": 24, "band_gap_eV": 1.04, "band_gap_with_spin_orbit_eV": 1.02, "magnetic_order": "antiferromagnetic"}, "notes_on_the_results": {"notes": ["The gap with spin–orbit coupling is HSE06's, less the 0.02 eV that the coupling takes from the gap in r²SCAN+U+rVV10 on this structure."]}, "run_times": {"this_property": ["HSE06 single point with band energies (20 atoms, 18 k-points, bands at 1 k-point, spin-polarised): 41 s on 16 vCPUs (Intel Xeon)."]}}